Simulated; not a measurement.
{"formula": "PbPt(SO4)2", "space_group": "C2/m", "property": "orbital make-up of the electronic states", "method": {"name": "r²SCAN, with Löwdin's projections of the states", "program": "our DFT code", "known_error": "In our tests on 61 crystals, our DFT code and VASP agreed within 0.05 eV on a centre and 1 point on a share nine times in ten, but another choice of orbitals often changes a share by 10 to 60% of itself, and typically moves a centre by 0.1 eV, or by 0.3 for an early metal's d and 0.7 for a metal's p."}, "notes": ["Our DFT code projects the states on free atoms' orbitals, made orthogonal by Löwdin's method, and our own script averages over energy, so counts and shares are approximate.", "A shell's centre is the mean energy of the middle 80% of its filled states, over all its element's atoms, and its marks are the means around their 10% and 90% points. Its count includes its share of the bonds, so a formally empty shell has one too.", "What a shell has below the lowest energy that is counted, as in the 2s bands of N, O and F, is left out, so its count can be short.", "Energies are from the valence-band top, and states are counted down to −12 eV, or −17 for Pb 6s. A shell may have gaps between its marks, so its centre is a mean and needn't be a level. Weight in a distant band can pull a mark far out, and the centre too.", "The shares of the highest filled and the lowest empty state are means over any states that are degenerate with them. Those within 0.3 eV can differ, since a flatter band nearby can outweigh that state.", "The rest of the states lies in shells that aren't named, such as most elements' outer s, or in no orbital, as between the atoms. Most metals' empty p shells aren't projected on, so their neighbours' counts and shares take in part of that weight.", "These states are calculated without spin–orbit coupling, which would split Pb 6p and Pt 5d.", "The remaining notes are on the crystal's structure and ground state.", "In our tests on compounds of Rh, Ir, Pd, Pt or Au with oxygen or a halogen, the gap in r²SCAN was typically 30 to 50% narrower than HSE06's, which may itself be too wide."], "values": {"filled_shells": {"Pb 6s": {"electrons_per_atom": 2.0, "centre_eV": -6.5, "lower_mark_eV": -9.0, "upper_mark_eV": -2.8}, "Pb 6p": {"electrons_per_atom": 0.7, "centre_eV": -5.55, "lower_mark_eV": -9.5, "upper_mark_eV": -2.4}, "Pt 5d": {"electrons_per_atom": 8.4, "centre_eV": -1.35, "lower_mark_eV": -6.2, "upper_mark_eV": -0.3}, "S 3p": {"electrons_per_atom": 1.2, "centre_eV": -7.86, "lower_mark_eV": -9.2, "upper_mark_eV": -4.8}, "O 2p": {"electrons_per_atom": 4.8, "centre_eV": -4.76, "lower_mark_eV": -8.8, "upper_mark_eV": -2.2}}, "shares_within_0.3_eV_of_the_valence_band_top_percent": {"Pt 5d": 65, "O 2p": 29, "Pb 6p": 1, "the rest": 4}, "shares_within_0.3_eV_of_the_conduction_band_bottom_percent": {"Pt 5d": 57, "O 2p": 24, "S 3p": 4, "Pb 6p": 2, "the rest": 14}, "shares_of_the_highest_filled_state_percent": {"Pt 5d": 62, "O 2p": 34, "Pb 6s": 1, "the rest": 3}, "shares_of_the_lowest_empty_state_percent": {"Pt 5d": 56, "O 2p": 22, "S 3p": 4, "Pb 6p": 3, "the rest": 15}}, "structure": {"cell": {"a": 10.077, "b": 5.025, "c": 7.886, "beta": 118.26}, "sites": [["Pb", "2a", 0, 0, 0], ["Pt", "2c", 0, 0, 0.5], ["S", "4i", 0.3995, 0, 0.2196], ["O", "4i", 0.2762, 0, 0.265], ["O", "4i", 0.3573, 0, 0.0147], ["O", "8j", -0.0005, 0.2583, 0.6954]], "relaxed_in": "r²SCAN", "starting_structure": "a calculated one from the Alexandria database"}, "ground_state": {"method": "r²SCAN", "program": "our DFT code", "energy_above_hull_meV_per_atom": 28, "magnetic_order": "none"}, "run_times": {"this_property": ["Our DFT code, r²SCAN single point with density of states (12 atoms, 6×6×6 k-mesh, 13×13×13 k-mesh for the density of states): 59 s on 16 vCPUs (Intel Xeon)."]}}